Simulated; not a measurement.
{"formula": "Cu4O3", "space_group": "I4_1/amd", "property": "the gap and the moments in a hybrid functional", "method": {"name": "a hybrid functional, starting from the crystal as relaxed in r²SCAN", "program": "dft", "settings": {"hybrid": "r2SCAN0"}, "run_in": "r²SCAN0", "as_run": ["The DFT code calculated the crystal as relaxed in r²SCAN, with no atom moved and in its magnetic order, in r²SCAN0, which has 25% exact exchange at every range, with the rest of exchange and correlation from r²SCAN."], "in_general": "Bands and any moments are made self-consistent in the hybrid from the ground state's magnetic order, with atoms held and without spin–orbit coupling. The less a crystal screens, the more exact exchange it needs. In our tests against 125 nonmagnetic solids' measured gaps, HSE06 was mostly nearer where PBE0 gave under 5 eV, which averaged 0.5 too wide. PBE0 was nearer above. Beyond 6.5 eV both fell short. The DFT code gives the levels and the moments, and our own scripts find the band edges among them."}, "notes": ["The DFT code calculated the crystal as relaxed in r²SCAN, with no atom moved and in its magnetic order, in r²SCAN0, which has 25% exact exchange at every range, with the rest of exchange and correlation from r²SCAN."], "values": {"band_gap_by_r²SCAN0_in_eV": 3.72}, "structure": {"origin_choice": 2, "cell": {"a": 5.799, "c": 9.846}, "sites": [["Cu", "8c", 0, 0, 0], ["Cu", "8d", 0, 0, 0.5], ["O", "4a", 0, 0.75, 0.125], ["O", "8e", 0, 0.25, 0.1366]], "relaxed_in": "r²SCAN", "starting_structure": "a measured one from the Crystallography Open Database"}, "notes_on_the_results": {"notes": ["Band gap (r²SCAN0): 3.72 eV, direct. That is in the zone of the magnetic cell, which is twice as large as the crystal's primitive cell and folds its bands. r²SCAN's own gap is 0.60 eV, and its least direct gap is 0.72 eV.", "Moments in r²SCAN0: Cu1 0.75 (0.57 before) μB, with a net moment of 0.00 μB per formula unit."]}, "run_times": {"this_calculation": ["r²SCAN0 single point (28 atoms, 32 k-points, spin-polarised): 2.1 min on 16 vCPUs (Intel Xeon).", "r²SCAN0 single point with band energies (28 atoms, 32 k-points, bands at 1 k-point, spin-polarised): 96 s on 32 vCPUs (AMD EPYC).", "Together these used 86 vCPU-minutes."]}}